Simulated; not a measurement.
{"formula": "K3Mg2MnF9", "space_group": "P-3m1", "property": "electric field gradients and quadrupole couplings", "method": {"name": "r²SCAN+U (U = 1.7 eV on Mn)", "program": "dft", "known_error": "In our tests on 74 crystals, none a known magnet or with a U, 83 quadrupole couplings lay typically 10% from the measured ones, but small ones can be far off, and in four salts with nearly degenerate d orbitals Fe's Mössbauer splittings were mostly 1.6 to 3 times too large."}, "notes": ["The gradients are for atoms at rest. Vzz is the tensor's principal value of largest size. A coupling is the size of eQVzz/h, for the isotope's tabulated quadrupole moment Q (Stone, IAEA, INDC(NDS)-0833, 2021). A site's number counts its element's sites in the structure's order.", "The gradients are those of the magnetic state, whose order, uneven filling of the orbitals or slight distortion can give a site a gradient or an asymmetry that the structure's symmetry forbids. Where it makes a site's atoms differ, the largest is given. An NQR line leaves out the hyperfine field of that order, which would split it.", "The remaining notes are on the crystal's structure and ground state.", "In our tests on five chlorides and bromides, the gap in r²SCAN with a U was up to 1.5 eV too narrow. We have tested no fluoride, whose gap may be several eV too narrow.", "r²SCAN+U can choose the wrong magnetic order, or give one to a crystal that really has none."], "caution": "The crystal's structure or ground state is in some doubt; see the notes after the results.", "values": {"sites": {"K1": {"Vzz_1e21_V_per_m2": 0.114, "asymmetry": 0.0, "isotope": "39K", "quadrupole_coupling_size_MHz": 0.166, "highest_NQR_line_MHz": 0.083}, "K2": {"Vzz_1e21_V_per_m2": -0.025, "asymmetry": 0.0, "isotope": "39K", "quadrupole_coupling_size_MHz": 0.036, "highest_NQR_line_MHz": 0.018}, "Mg": {"Vzz_1e21_V_per_m2": 0.057, "asymmetry": 0.0, "isotope": "25Mg", "quadrupole_coupling_size_MHz": 0.275, "highest_NQR_line_MHz": 0.082}, "Mn": {"Vzz_1e21_V_per_m2": -0.41, "asymmetry": 0.0, "Vzz_axis": "along c", "isotope": "55Mn", "quadrupole_coupling_size_MHz": 3.28, "highest_NQR_line_MHz": 0.985}, "F1": {"Vzz_1e21_V_per_m2": 4.44, "asymmetry": 0.01}, "F2": {"Vzz_1e21_V_per_m2": 5.04, "asymmetry": 0.01}}}, "structure": {"cell": {"a": 5.723, "c": 7.023}, "sites": [["K", "1a", 0, 0, 0], ["K", "2d", "1/3", "2/3", 0.3344], ["Mg", "2d", "1/3", "2/3", 0.841], ["Mn", "1b", 0, 0, 0.5], ["F", "3e", 0.5, 0, 0], ["F", "6i", 0.1718, 0.8282, 0.675]], "relaxed_in": "r²SCAN+U (U = 1.7 eV on Mn)", "starting_structure": "a calculated one from the Alexandria database"}, "ground_state": {"method": "r²SCAN+U", "program": "dft", "energy_above_hull_meV_per_atom": 1, "magnetic_order": "ferromagnetic", "kind_of_order_is_decided_in_this_method": false}, "notes_on_the_results": {"notes": ["By Löwdin's projections, Mn's d orbitals hold 5.21 electrons, and dxy + dx²−y² − (dxz + dyz)/2 − dz² is 0.00, with z along the axis of Vzz. These counts move charge from anions to cations, so they compare only between sites with like neighbours, and to about 0.03 electron. A positive imbalance makes Vzz more positive, but uneven p orbitals, which aren't counted, often outweigh it.", "The remaining notes are on the crystal's structure and ground state.", "The magnetic order is undecided, since the lowest states are too close to rank with confidence.", "The gap depends on the order: in r²SCAN+U and on the same k-points, another state, with opposed spins and no net moment, has a gap that is 0.16 eV wider."]}, "run_times": {"this_property": ["r²SCAN+U single point with electric field gradients (15 atoms, 288 k-points, spin-polarised): 15 s on 16 vCPUs (Intel Xeon).", "r²SCAN+U single point (15 atoms, 288 k-points, spin-polarised): 34 s on 16 vCPUs (Intel Xeon).", "Together these used 13 vCPU-minutes."]}}